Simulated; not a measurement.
{"formula": "SrFe2OS2", "space_group": "Pmmn", "property": "band gap and magnetic moments under pressure", "method": {"name": "r²SCAN, from cells of slightly less and more volume with the shape and atoms relaxed, at 0 K", "program": "dft", "known_error": "In our tests of r²SCAN on nine mostly stiff crystals without moments, the gap's dE/d ln V was on average 1.0 eV from the measured one and its dE/dP 7 meV per GPa, though a soft crystal's error per GPa can be many times that, and those tests say nothing of a magnet's slopes."}, "notes": ["The remaining notes are on the crystal's structure and ground state.", "r²SCAN can choose the wrong magnetic order, or give one to a crystal that really has none."], "caution": "The crystal's structure or ground state is in some doubt; see the notes after the results.", "structure": {"origin_choice": 2, "cell": {"a": 3.857, "b": 9.212, "c": 6.323}, "sites": [["Sr", "2a", 0.25, 0.25, 0.0017], ["Fe", "4e", 0.25, 0.5704, 0.3847], ["O", "2b", 0.25, 0.75, 0.2462], ["S", "4e", 0.25, 0.5481, 0.7469]], "relaxed_in": "r²SCAN", "starting_structure": "a calculated one from the Materials Project"}, "values": {"gap_slope_with_pressure_meV_per_GPa": -22.2, "gap_slope_with_log_volume_eV": 1.34, "least_direct_gap_slope_with_log_volume_eV": 1.3, "log_moment_slope_with_log_volume": 0.27, "hydrostatic_bulk_modulus_GPa": 60.2}, "ground_state": {"method": "r²SCAN", "program": "dft", "energy_above_hull_meV_per_atom": 0, "band_gap_eV": 0.49, "magnetic_order": "antiferromagnetic"}, "notes_on_the_results": {"notes": ["With 2% less and more volume (steps of 0.02 in ln V), and the shape and atoms relaxed, in the same magnetic order, the pressure changes by +1.26 and −1.15 GPa, which is a bulk modulus of 60.2 GPa. Each 1% of volume changes a by 0.28%, b by 0.34% and c by 0.38%.", "The r²SCAN gap changes by −27 meV when squeezed and by +27 meV when stretched, so dE/d ln V is 1.34 eV and dE/dP is −22.2 meV per GPa.", "The least direct gap changes by −26 meV when squeezed and by +25 meV when stretched, so its dE/d ln V is 1.30 eV and its dE/dP is −21.6 meV per GPa.", "The integral of the spin density's size, which is 1.18 μB per atom, changes by −0.57% when squeezed and by +0.52% when stretched, so d ln m/d ln V is 0.27.", "The remaining notes are on the crystal's structure and ground state.", "In its magnetic order, a distortion strains the crystal by up to 1.0% and shifts atoms by up to 0.05 Å, which is averaged out in the structure that is given.", "Without a U, the gap in r²SCAN of a compound with moments on an open d shell can be several times too narrow."]}, "run_times": {"this_property": ["r²SCAN relaxation in a fixed cell, 7 runs (24 atoms, 90 k-points, spin-polarised): from 26 s (1 step) to 56 s (5 steps) on 16 vCPUs (AMD EPYC), summing to 5.1 min.", "r²SCAN single point with band energies, 3 runs (24 atoms, 90 k-points, bands at 57 k-points, spin-polarised): 35 to 39 s each on 16 vCPUs (AMD EPYC), summing to 1.9 min.", "Together these used 1.8 vCPU-hours."]}}